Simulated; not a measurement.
{"formula": "BaAg2SnTeS3", "space_group": "P1", "property": "Seebeck coefficient against doping and temperature", "of": {"carriers": "electrons"}, "method": {"name": "Boltzmann equation at a constant relaxation time, on HSE06's bands with spin–orbit coupling, as our own script fitted them to its levels and r²SCAN's", "program": "The DFT code and BoltzTraP2 26.3.1", "known_error": "In our tests on 16 doped crystals with gaps under 1 eV in r²SCAN, it missed 66 measured coefficients by 20 μV/K in the median, and nine in ten by under 70."}, "notes": ["Each mass is that of one parabolic band with as many electrons and the same conductivity or Seebeck coefficient.", "The values without an axis are for grains of all orientations side by side. In so low a symmetry the axes are the conductivity's principal ones, which are found anew at each doping and temperature.", "While one sign of carrier conducts, the coefficient depends on how the relaxation time changes with energy, and not on its length. The second set of values has scattering in proportion to the density of states, which in doped crystals missed measurements by more, nearly always falling short, and sometimes had the wrong sign.", "Doping only moves the Fermi level in the static crystal's bands, which is crude at 10²¹ per cm³. Phonon drag and polarons are left out, and whether the crystal can be so doped or so heated isn't calculated.", "The remaining notes are on the crystal's structure and ground state.", "r²SCAN+rVV10 puts Cu's and Ag's filled d levels too high, so such a compound's gap is typically 0.6 to 1.1 eV too narrow, and can close."], "values": {"net_doping_per_cm3": [1e+18, 1e+19, 1e+20, 1e+21], "seebeck_coefficient_microvolt_per_K": {"300 K": [-342, -162, -72, -51], "600 K": [-470, -282, -153, -83], "900 K": [-584, -390, -224, -104]}, "seebeck_coefficient_with_scattering_by_density_of_states_microvolt_per_K": {"300 K": [-292, -113, 11, 32], "600 K": [-380, -187, -26, 57], "900 K": [-461, -265, -86, 42]}, "seebeck_coefficient_by_axis_microvolt_per_K": {"best conducting": {"300 K": [-344, -162, -71, -51], "600 K": [-470, -282, -154, -83], "900 K": [-584, -391, -225, -104]}, "second": {"300 K": [-340, -160, -70, -55], "600 K": [-465, -277, -149, -88], "900 K": [-579, -386, -223, -110]}, "third": {"300 K": [-343, -162, -77, -44], "600 K": [-478, -290, -157, -76], "900 K": [-590, -396, -224, -99]}}, "conductivity_over_relaxation_time_1e18_per_ohm_m_s": {"300 K": [0.092, 0.91, 7.2, 33], "600 K": [0.077, 0.74, 5.7, 27], "900 K": [0.049, 0.48, 4.0, 22]}, "conductivity_over_relaxation_time_by_axis_1e18_per_ohm_m_s": {"best conducting": {"300 K": [0.13, 1.3, 10, 48], "600 K": [0.11, 1.0, 8.0, 39], "900 K": [0.069, 0.67, 5.7, 31]}, "second": {"300 K": [0.089, 0.86, 6.6, 30], "600 K": [0.072, 0.69, 5.2, 26], "900 K": [0.045, 0.44, 3.6, 21]}, "third": {"300 K": [0.06, 0.59, 5.0, 20], "600 K": [0.052, 0.5, 4.0, 17], "900 K": [0.034, 0.34, 2.8, 14]}}, "undoped_seebeck_coefficient_microvolt_per_K": {"600 K": -150, "900 K": 48}, "undoped_seebeck_coefficient_with_scattering_by_density_of_states_microvolt_per_K": {"600 K": -427, "900 K": -46}, "undoped_seebeck_coefficient_by_axis_microvolt_per_K": {"best conducting": {"600 K": -78, "900 K": 124}, "second": {"600 K": -133, "900 K": 46}, "third": {"600 K": -340, "900 K": -127}}, "undoped_conductivity_over_relaxation_time_1e18_per_ohm_m_s": {"600 K": 8.4e-06, "900 K": 0.0011}, "undoped_conductivity_over_relaxation_time_by_axis_1e18_per_ohm_m_s": {"best conducting": {"600 K": 1.1e-05, "900 K": 0.0015}, "second": {"600 K": 8.6e-06, "900 K": 0.0011}, "third": {"600 K": 5e-06, "900 K": 0.00065}}, "undoped_carriers_of_each_sign_per_cm3": {"600 K": 61000000000000.0, "900 K": 1e+16}, "fermi_level_above_the_conduction_band_bottom_eV": {"300 K": [-0.04, 0.04, 0.2, 0.37], "600 K": [-0.14, -0.01, 0.15, 0.34], "900 K": [-0.3, -0.12, 0.07, 0.3]}, "conductivity_mass_in_electron_masses": {"300 K": [0.3, 0.31, 0.39, 0.86], "600 K": [0.37, 0.38, 0.49, 1.0], "900 K": [0.57, 0.59, 0.7, 1.3]}, "seebeck_mass_in_electron_masses": {"300 K": [0.31, 0.32, 0.53, 1.7], "600 K": [0.42, 0.44, 0.68, 1.5], "900 K": [0.67, 0.69, 0.85, 1.3]}, "highest_power_factor_over_relaxation_time_1e10_W_per_m_K2_s": {"300 K": 8.8, "600 K": 21, "900 K": 28}, "doping_at_that_power_factor_per_cm3": {"300 K": 7e+20, "600 K": 6e+20, "900 K": 5e+20}, "seebeck_coefficient_at_that_power_factor_microvolt_per_K": {"300 K": -57, "600 K": -101, "900 K": -142}, "with_a_coefficient_of_at_least_100_microvolt_per_K": {"highest_power_factor_over_relaxation_time_1e10_W_per_m_K2_s": {"300 K": 2.6}, "doping_at_that_power_factor_per_cm3": {"300 K": 3e+19}, "seebeck_coefficient_at_that_power_factor_microvolt_per_K": {"300 K": -101}}, "gap_of_these_bands_eV": 1.31}, "structure": {"cell": {"a": 6.389, "b": 6.461, "c": 6.669, "alpha": 112.55, "beta": 114.4, "gamma": 99.25}, "sites": [["Ag", "1a", 0, 0, 0], ["Ag", "1a", 0.3959, 0.3337, 0.018], ["Ba", "1a", 0.2113, 0.6538, 0.5408], ["Sn", "1a", 0.661, 0.1116, 0.4729], ["Te", "1a", 0.0372, 0.5102, 0.9189], ["S", "1a", 0.2908, 0.143, 0.4709], ["S", "1a", 0.6545, 0.1035, 0.1055], ["S", "1a", 0.7195, 0.7677, 0.5132]], "relaxed_in": "r²SCAN+rVV10", "starting_structure": "a calculated one from the Open Quantum Materials Database"}, "ground_state": {"method": "r²SCAN+rVV10", "program": "dft", "energy_above_hull_meV_per_atom": 56, "magnetic_order": "none"}, "notes_on_the_results": {"notes": ["The bands are r²SCAN's, corrected by a fit to HSE06's own levels at 44 k-points. Near the edges the fit misses a point that is left out of it by about 3 meV, on average.", "The bands have a gap of 1.31 eV, against a gap of 0.82 eV in r²SCAN with spin–orbit coupling.", "Within 0.3 eV of their bottom, the conduction bands have minima at Γ (one valley), at the zone-boundary point k = (0.5, 0.5, −0.5) (one valley, 0.16 eV higher), at a point near k = (0.01, −0.57, 0.28) (2 valleys, in one spin–orbit branch, 0.26 eV higher) and at a point near k = (0.01, −0.57, 0.29) (2 valleys, in one spin–orbit branch, 0.29 eV higher). Here k is in the reciprocal axes of the conventional cell. Valleys with a barrier of under 15 meV between them count as one. Where the coupling parts the spins, a valley that is named for a point may lie beside it. Where two bands cross, the interpolation can make the crossing look like a valley.", "The sums count the calculated bands' states within 1.2 eV of the band edges, with BoltzTraP2's limit on the Fermi function's argument (fd._FD_XMAX) set to 60. For the second set, our script finds the mean squared velocity at each energy in bins of 0.005 meV, on up to eight randomly shifted k-meshes.", "BoltzTraP2 interpolated the bands from 366 k-points that symmetry leaves distinct, and misses further points near the edges by about 1 meV. As a check, the sums were repeated with those further points in the interpolation, with other random shifts. That changes the given tables of Seebeck coefficients and conductivities by 7% or less, with a coefficient's size taken as at least 86 μV/K and at most 500.", "The undoped values hang on the gap, and the coefficient above all on the assumption that electrons and holes have the same relaxation time. At 900 K the two sets disagree even in its sign, so the bands alone don't settle it. At 600 and 900 K they hold only for a perfect crystal, since a real one's defects can outnumber so few carriers. At 300 K so few carriers cross the gap that they aren't given.", "The highest power factor is sought among the dopings of 10¹⁷ to 10²¹ per cm³ that give the coefficient the carriers' own sign, and leave the Fermi level within 0.5 eV of the gap. At 300 K its coefficient is under 100 μV/K in size, so the carriers' own conduction of heat would leave a poor thermoelectric."]}, "run_times": {"this_property": ["r²SCAN single point, 2 runs (8 atoms): 11 s (4×4×4 k-mesh) and 28 s (180 k-points) on 4 vCPUs (AMD EPYC).", "r²SCAN single point with band energies (8 atoms, 5×5×5 k-mesh, bands at 322 k-points): 27 s on 16 vCPUs (AMD EPYC).", "r²SCAN single point with band energies, 2 runs (8 atoms, 5×5×5 k-mesh): 20 s (bands at 15 k-points) and 21 s (bands at 30 k-points) on 4 vCPUs (AMD EPYC).", "r²SCAN+SOC single point with band energies, 6 runs (8 atoms, 100 k-points): from 19 s (bands at 4 k-points) to 2.1 min (bands at 152 k-points) on 16 vCPUs (Intel Xeon), summing to 5.5 min.", "Gaussian-process model of a hybrid's correction to the bands, 3 runs: 2 s each on 4 vCPUs (AMD EPYC), summing to 6 s.", "HSE06+SOC single point with band energies, 2 runs (8 atoms, 3×3×3 k-mesh, light settings): 2.2 min (bands at 18 k-points) and 2.6 min (bands at 12 k-points) on 16 vCPUs.", "BoltzTraP2, band interpolation and Boltzmann transport, 2 runs (8 atoms, 6 bands): 17 s (366 irreducible k-points) and 19 s (402 irreducible k-points) on 4 vCPUs (Intel Xeon).", "BoltzTraP2, band interpolation and search for valleys (8 atoms, 6 bands, 366 irreducible k-points): 4 s on 4 vCPUs (AMD EPYC).", "Together these used 3.0 vCPU-hours."]}}